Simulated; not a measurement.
{"formula": "TiSnS4", "space_group": "C2/m", "property": "effective masses", "method": {"name": "HSE06 with spin–orbit coupling and without phonons, as the bare bands' conductivity masses, averaged over each edge's carriers at 300 K", "program": "dft"}, "notes": ["Coordinates of k are in the reciprocal axes of the conventional cell."], "caution": "Some of these results are doubtful; see the notes after them.", "structure": {"cell": {"a": 13.17, "b": 3.535, "c": 6.239, "beta": 117.33}, "sites": [["Ti", "2a", 0, 0, 0], ["Sn", "2d", 0, 0.5, 0.5], ["S", "4i", 0.1229, 0, 0.4444], ["S", "4i", 0.38, 0, 0.0343]], "relaxed_in": "r²SCAN+rVV10", "starting_structure": "a calculated one from the Alexandria database"}, "values": {"electron_mass_mₑ": 0.5, "electron_mass_in_the_lightest_direction_mₑ": 0.26, "electron_mass_in_the_heaviest_direction_mₑ": 3.9, "electron_density_of_states_mass_mₑ": 1.2, "effective_density_of_conduction_states_at_300_K_per_cm3": 3.1e+19, "hole_mass_mₑ": 0.74, "hole_mass_in_the_lightest_direction_mₑ": 0.3, "hole_mass_in_the_heaviest_direction_mₑ": 3.3, "hole_density_of_states_mass_mₑ": 1.6, "effective_density_of_valence_states_at_300_K_per_cm3": 5.3e+19}, "ground_state": {"method": "r²SCAN+rVV10", "program": "dft", "energy_above_hull_meV_per_atom": 74, "magnetic_order": "none"}, "notes_on_the_results": {"notes": ["Electrons at 300 K, from the DFT code's levels in HSE06, with spin–orbit coupling. The sums are on a k-mesh of 11,424 points, which is filled where there are carriers. HSE06's levels were found at 273 distinct points, and give a gap of 0.55 eV. The electrons lie in two valleys near k = (1, 0.47, −0.5).", "Over all their valleys, the conductivity mass is 0.26 mₑ along c, 0.52 along b and 3.86 normal to the bc plane, with a harmonic mean of 0.50. Within the layers the mass runs from 0.26 mₑ along c to 0.52 along b, with a harmonic mean of 0.35. The density-of-states mass is 1.15 mₑ, and so the complexity factor is 3.5, which is that mass over the conductivity mass's harmonic mean in all three directions, both unrounded, to the power 3/2. Among the calculated states within 0.1 eV of the edge, the next band lies at least 1.26 eV higher at the same wavevector.", "Holes at 300 K, from the DFT code's levels in HSE06, with spin–orbit coupling. The sums are on a k-mesh of 4,320 points, which is filled where there are carriers. HSE06's levels were found at 159 distinct points, and give a gap of 0.55 eV. The holes lie in one valley at Γ.", "Over all their valleys, the conductivity mass is 0.30 mₑ at 8° from the normal to the bc plane, 2.25 along b and 3.32 at 8° from c, with a harmonic mean of 0.74. Within the layers the mass runs from 2.25 mₑ along b to 2.76 along c, with a harmonic mean of 2.48. The density-of-states mass is 1.64 mₑ, and so the complexity factor is 3.3, which is that mass over the conductivity mass's harmonic mean in all three directions, both unrounded, to the power 3/2. Among the calculated states within 0.1 eV of the edge, the next band lies at least 0.20 eV lower at the same wavevector.", "The remaining notes are on the crystal's structure and ground state.", "The ground state's bands, in r²SCAN+rVV10, touch or overlap only slightly, and that functional can close a real gap."], "on_the_method": {"known_error": "We have no test on so narrow a gap, and in our tests on 15 crystals without moments and with gaps over 1 eV, HSE06's electron masses were typically 10% from the measured ones, while holes' are less sure."}}, "run_times": {"this_property": ["HSE06 single point with band energies (6 atoms, 135 k-points, bands at 3 k-points): 1.9 min on 16 vCPUs (Intel Xeon).", "HSE06 single point (6 atoms, 135 k-points): 38 s on 16 vCPUs (AMD EPYC).", "r²SCAN single point with band energies, 2 runs (6 atoms, 48 k-points, bands at 131 k-points): 12 to 14 s each on 4 vCPUs (Intel Xeon).", "HSE06+SOC single point with band energies, 21 runs (6 atoms, 48 k-points): from 3.0 min (bands at 4 k-points) to 14 min (bands at 31 k-points) on 16 vCPUs, summing to 3.0 h.", "Together these used 49 vCPU-hours."]}}